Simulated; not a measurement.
{"formula": "PbAl2Si2O8", "space_group": "C2/c", "property": "relaxed structure and formation energy", "method": {"name": "r²SCAN", "program": "dft", "known_error": "On oxides and halides in our tests, it missed measured formation enthalpies by 0.07 eV per atom and volumes by 1% on average. Its competing phases and elements may have used any of our builds. Put on one zero, their energies agreed within 0.13 meV per atom in nine of ten, but about one magnetic run in fifty ended in another state."}, "notes": ["A learned potential took the relaxation's first steps, and DFT finished it. No distortion of lower symmetry was looked for, except any that an order of spins or orbitals brings, so the crystal may be unstable against one.", "The values with spin–orbit coupling rest on a further run, with no atom moved. All the others leave it out. In our tests on four compounds of Pb, formation energies lay 0.12 eV per atom below measured enthalpies on average without the coupling, and 0.03 below with it.", "The hull is built from a list of measured and predicted phases of these elements, in the same method. Most of those were relaxed by a learned potential and then loosely by DFT, which in a few left the potential's cell as it was.", "Without spin–orbit coupling, which lowers free atoms of Tl, Pb, Bi and Po, the cohesive energy is too high.", "A label such as Al1 counts that element's sites, in the structure's order.", "The formation energy is relative to fcc Pb, fcc Al, diamond Si and O₂ molecules.", "The gap in r²SCAN is typically 20 to 30% too narrow, by our tests.", "With spin–orbit coupling a gap in r²SCAN is usually too narrow, so it needn't be nearer the real one than the gap without."], "caution": "Some of these results are doubtful; see the notes after them.", "structure": {"cell": {"a": 13.255, "b": 13.115, "c": 8.39, "beta": 100.33}, "sites": [["Pb", "8f", 0.1738, 0.2421, 0.1927], ["Al", "8f", 0.077, 0.3696, 0.5223], ["Al", "8f", 0.1328, 0.0709, 0.8863], ["Si", "8f", 0.0737, 0.1365, 0.5096], ["Si", "8f", 0.1403, 0.4244, 0.9001], ["O", "8f", 0.051, 0.1308, 1.0037], ["O", "8f", 0.0567, 0.3709, 0.9946], ["O", "8f", 0.1009, 0.2491, 0.4446], ["O", "8f", 0.1154, 0.0596, 0.3861], ["O", "8f", 0.1263, 0.4541, 0.3972], ["O", "8f", 0.1278, 0.121, 0.6951], ["O", "8f", 0.1393, 0.3775, 0.7222], ["O", "8f", 0.2498, 0.3842, 0.0048]], "relaxed_in": "r²SCAN", "before_relaxation": {"source": "a calculated one from the Materials Project", "space_group": "C2/c", "cell": {"a": 13.3, "b": 13.216, "c": 8.49, "beta": 99.97}, "sites": [["Pb", "8f", 0.1764, 0.2445, 0.1963], ["Al", "8f", 0.0778, 0.3704, 0.5227], ["Al", "8f", 0.1336, 0.0706, 0.8873], ["Si", "8f", 0.0768, 0.1366, 0.5144], ["Si", "8f", 0.1407, 0.4264, 0.8973], ["O", "8f", 0.0478, 0.1315, 0.9957], ["O", "8f", 0.0557, 0.3741, 0.9916], ["O", "8f", 0.1043, 0.2495, 0.4497], ["O", "8f", 0.1174, 0.0599, 0.389], ["O", "8f", 0.1281, 0.452, 0.3939], ["O", "8f", 0.1344, 0.121, 0.6979], ["O", "8f", 0.1411, 0.3799, 0.7201], ["O", "8f", 0.2499, 0.3838, 0.0012]]}}, "values": {"formation_energy_eV_per_atom": -2.895, "energy_above_hull_meV_per_atom": 0, "cohesive_energy_eV_per_atom": 6.13, "band_gap_eV": 4.95, "gap_is_direct": false, "least_direct_gap_eV": 4.96, "density_g_per_cm3": 4.12, "volume_Å3_per_atom": 13.8, "magnetic_order": "none", "formation_energy_with_spin_orbit_eV_per_atom": -2.867, "band_gap_with_spin_orbit_eV": 4.4, "least_direct_gap_with_spin_orbit_eV": 4.42, "dimensions_of_bonding": 3, "is_polar": false, "nearest_neighbours_Å": {"Si–O": 1.6, "Al–O": 1.72, "Pb–O": 2.48}, "neighbours": {"Pb": "6 O at 2.48 to 2.91 Å [1 more O at 3.07 Å]", "Al1 and Al2": "4 O at 1.72 to 1.77 Å [AlO₄ tetrahedron, angles 98 to 116°]", "Si1 and Si2": "4 O at 1.60 to 1.64 Å [SiO₄ tetrahedron, angles 102 to 115°]", "O1, O2 and O3": "1 Si at 1.63 to 1.64 Å, 1 Al at 1.75 to 1.77 Å (Si–O–Al 128 to 137°) and 1 Pb at 2.48 to 2.66 Å", "O4, O5 and O6": "1 Si at 1.60 to 1.61 Å and 1 Al at 1.72 to 1.73 Å (Si–O–Al 133 to 152°)", "O7": "1 Si at 1.61 Å, 1 Al at 1.73 Å (Si–O–Al 147°) and 1 Pb at 2.91 Å", "O8": "1 Si at 1.64 Å, 1 Al at 1.76 Å (Si–O–Al 142°) and 2 Pb at 2.67 and 2.75 Å"}, "shortest_distances_of_other_pairs_Å": {"Al–Si": 3.06, "Pb–Al": 3.38, "Pb–Si": 3.4, "Al–Al": 3.84}, "lowest_mixture_of_other_formulas": [{"formula": "Pb2Al2Si2O9", "space_group": "Pbcn", "share_of_atoms": 0.577, "formation_energy_eV_per_atom": -2.691, "structure_is_from": "the Materials Project"}, {"formula": "Al2SiO5", "space_group": "P-1", "share_of_atoms": 0.308, "formation_energy_eV_per_atom": -3.207, "structure_is_from": "the Materials Project"}, {"formula": "SiO2", "space_group": "P3_221", "share_of_atoms": 0.115, "formation_energy_eV_per_atom": -3.021, "structure_is_from": "the Materials Project"}], "energy_above_that_mixture_meV_per_atom": -7}, "measured": ["Measured on PbAl2Si2O8 (triclinic lead feldspar): density 4.093 g/cm³."], "notes_on_the_results": {"notes": ["Through its 6 O, Pb shares edges with 1 Pb, 1 Al and 2 Si, and corners with 4 Al and 2 Si. Through its 4 O, Al1 shares corners with 3 Pb and 4 Si. Through its 4 O, Al2 shares an edge with 1 Pb, and corners with 1 Pb and 4 Si. Through its 4 O, Si1 shares corners with 2 Pb and 4 Al. Through its 4 O, Si2 shares edges with 2 Pb, and corners with 4 Al.", "Another structure of this formula, one from the Materials Project in space group C2/m, lies 3 meV per atom above the crystal, which counts as a tie, and has nearly the same volume.", "The relaxed crystal is itself among the listed phases, one from the Materials Project, and the Materials Project or the COD lists a sample in its space group.", "No moments survive from a start with parallel spins.", "The band gap is indirect, from Γ to the zone-boundary point k = (0, 1, 0). The least direct gap lies at the zone-boundary point k = (0, 1, 0). Here k is in the reciprocal axes of the conventional cell.", "Its band edges weren't searched for again with spin–orbit coupling, so its gap with that may be too wide."]}, "run_times": {"relaxation_and_ground_state": ["The learned potential PET-MAD, first guess at the structure, which DFT may not use (52 atoms): 28 s on 4 vCPUs (AMD EPYC).", "r²SCAN single point, 2 runs (52 atoms): 17 s (18 k-points, spin-polarised) and 24 s (60 k-points) on 16 vCPUs (AMD EPYC).", "r²SCAN single point (52 atoms, 12 k-points): 19 s on 4 vCPUs (AMD EPYC).", "r²SCAN relaxation (52 atoms, 18 k-points, 6 steps): 19 s on 16 vCPUs (AMD EPYC).", "r²SCAN single point with band energies, 3 runs (52 atoms, 18 k-points): from 13 s (bands at 22 k-points) to 34 s (bands at 60 k-points) on 16 vCPUs (AMD EPYC), summing to 67 s.", "r²SCAN+SOC single point with band energies (52 atoms, 12 k-points, bands at 10 k-points): 43 s on 16 vCPUs (AMD EPYC).", "Together these used 48 vCPU-minutes."]}}